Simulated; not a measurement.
{"title": "Diffusion of Ag through ZrC, by C vacancies", "series": ["Ag in conducting carbides, on a non-metal's site", "Guests in ZrC, on the C site"], "method": "Plane-wave PAW DFT in our DFT code, in a neutral periodic cell of the ideal crystal, of fixed size, at 0 K, with no zero-point energy or spin–orbit coupling. The learned potentials PET-MAD-S 1.6 and PET-OMat-S 1.0 proposed starting structures, and give none of the values. r²SCAN relaxed them with quicker settings: a 2×2×2 k-mesh, a smearing of 0.2 eV, coarser grids, larger cores for a host's late metals, and plane waves that fade out around 390 eV. r²SCAN's energies are single points at those structures, on a 5×5×5 mesh (interpolated from a coarser one) with that cutoff at 450 eV and a search for lower electronic and magnetic states, and are extrapolated from a smearing of 0.1 eV to none. PBEsol, RPBE and optB86b-vdW gave single points on the coarse mesh, with spin only where r²SCAN has moments and with those structures stretched to each one's own lattice, and take r²SCAN's correction for the mesh. HSE06 did likewise at r²SCAN's lattice, for r²SCAN's lowest form and highest saddle alone, though a hybrid on so coarse a mesh is unreliable in a conductor.", "search": "As the barrier was high, each potential led a search of its own. In the one that is kept, the potential found 10 forms and tried 72 paths between them. Over both, r²SCAN made 16 relaxations, screened the saddles that could matter by single points, and made 6 climbing-image elastic bands, from bent starts. No saddle's vibrations were calculated. The search allows one vacancy, within 6.0 Å of the guest, and at most one host atom on a wrong site, so it leaves out clusters of vacancies. This is diffusion through the perfect lattice, while in a real film grain boundaries are often much faster.", "definitions": "The migration barrier is the highest saddle of the lowest path found on which the guest can travel without end, over the defect's lowest form. The pair has to travel as a whole, so the vacancy must also get round the guest, or leave it and come back. A binding energy is positive where the two attract. The activation energies are the highest saddle over the lone guest on its site, with and without the cost of making the vacancy, and hold at low temperature while few guests are paired. But where a vacancy costs less than the binding energy, most guests on these sites are paired in equilibrium, so the one with equilibrium vacancies counts from the pair, and equals the migration barrier. Clusters aren't allowed for. A guest that prefers another sort of site has to pay that difference too. A removed host atom goes to a reservoir at either of two limits. Each is where the host meets that pure element (hexagonal close-packed Zr; diamond) or, if that comes first, where the other element's vacancies cost nothing. Each method has its own limits, which are named as in r²SCAN. These are outer bounds, which ignore antisites, the host's other compounds and any that the guest would form. A relaxation volume is by how much the defect would swell a free crystal, and directions are on the conventional cell's three axes.", "known_errors": "Against measurements, the main method's activation energies with equilibrium vacancies, taken at a pure element's chemical potential or midway between the two and not at these records' narrower limits, were 51% off on average (2.25 eV, and at worst 101% too high, for Mo in MoSi₂) for 10 cases in TiC, ZrC, NbC, NiAl, MoSi₂, TiSi₂, CoSi₂ and TiN, and 9 were too high. That misses our mark for the values. The other functionals erred alike. The cell's size and the search's limits explain a part. The rest, which wasn't tested, is probably that real samples are off stoichiometry, and diffuse by clusters of defects or along boundaries. So diffusion in a real film may be many decades faster. The barrier wasn't checked apart from the other terms. In tests, a final mesh 1.6 times as dense moved 9 barriers by 0.01 eV on average (0.4% of their size, and 0.03 eV at most), and 21 vacancies' formation energies by 0.03 eV on average (1.4% of their size, and 0.13 eV at most). Cells of twice the size moved 14 barriers by 0.09 eV on average (3.0% of their size, and 0.39 eV at most), and 12 vacancies' formation energies by 0.07 eV on average (2.3% of their size, and 0.29 eV at most). VASP in our DFT code's place moved 7 barriers by 0.01 eV on average (0.3% of their size, and 0.02 eV at most), and 4 vacancies' formation energies by 0.01 eV on average (0.3% of their size, and 0.02 eV at most). The search can miss a lower path or form. Of 53 routes that a test searched again, twice as hard and with other potentials, 4 ended with a saddle or a resting form over 0.1 eV lower, and 2 with one that much higher, by up to 23% of the barrier. Binding energies are less sure in proportion. The denser mesh moved 7 of them by 0.03 eV on average (9% of their size, and 0.06 eV at most), and the larger cells moved 10 by 0.04 eV (10%, and 0.14 eV at most).", "host": {"name": "ZrC", "structure": "rock salt", "space_group": "Fm-3m (225)", "r²SCAN lattice constants, Å": [4.712, 4.712, 4.712], "r²SCAN bulk modulus, GPa": 230, "supercell": "128 sites, at least 13.33 Å from their images", "formation energy, eV per atom": {"r²SCAN": -1.06, "PBEsol": -0.93, "RPBE": -0.92, "optB86b-vdW": -0.99}, "r²SCAN mean Bader charges, e": {"Zr": 2.0, "C": -2.0}, "r²SCAN chemical potentials, in eV from the pure elements'": {"Zr-rich (where C vacancies cost nothing)": {"Zr": -0.98, "C": -1.14}, "C-rich": {"Zr": -2.13, "C": 0.0}}}, "values": {"migration barrier, eV": {"r²SCAN": 3.42, "PBEsol": 3.25, "RPBE": 3.14, "optB86b-vdW": 3.36, "HSE06": 3.32}, "vacancy's formation energy, eV": {"against pure C": {"r²SCAN": 1.14, "PBEsol": 0.97, "RPBE": 0.88, "optB86b-vdW": 1.19}, "Zr-rich (where C vacancies cost nothing)": {"r²SCAN": 0.0, "PBEsol": 0.0, "RPBE": 0.0, "optB86b-vdW": 0.0}, "C-rich": {"r²SCAN": 1.14, "PBEsol": 0.97, "RPBE": 0.88, "optB86b-vdW": 1.19}}, "activation energy with equilibrium vacancies, eV": {"Zr-rich (where C vacancies cost nothing)": {"r²SCAN": 3.42, "PBEsol": 3.25, "RPBE": 3.14, "optB86b-vdW": 3.36}, "C-rich": {"r²SCAN": 4.43, "PBEsol": 4.08, "RPBE": 3.88, "optB86b-vdW": 4.42}}, "binding energy of the lowest pair, eV": {"r²SCAN": 0.13, "PBEsol": 0.14, "RPBE": 0.14, "optB86b-vdW": 0.14}, "activation energy at a fixed concentration of vacancies, eV": {"r²SCAN": 3.29, "PBEsol": 3.11, "RPBE": 3.0, "optB86b-vdW": 3.23}, "r²SCAN binding energy of a pair 5.77 Å apart, eV": 0.13, "the path's highest hop that moves the guest": {"in which": "the guest moves 3.15 Å", "its top over the lowest pair, eV": {"r²SCAN": 1.99, "PBEsol": 2.03, "RPBE": 1.94, "optB86b-vdW": 2.12}}, "directions": "That barrier is for travel in all three dimensions.", "agreement": "r²SCAN, PBEsol, RPBE and optB86b-vdW put the migration barrier from 3.14 to 3.42 eV, a spread of 8% of r²SCAN's value."}, "rates": {"about": "Each is log₁₀ of a rate in s⁻¹, as ν exp(−E/kT) with that functional's energy. ν is 17 THz, the frequency in a sine-shaped well of the limiting hop's r²SCAN height, length and mass. That leaves out the entropy and the number of equivalent hops, which can add two or more decades, and an error of 0.1 eV is 0.75 decades at 400 °C.", "one pair's passages over the highest saddle": {"100 °C": {"r²SCAN": -33.0, "PBEsol": -30.7, "RPBE": -29.2, "optB86b-vdW": -32.2}, "400 °C": {"r²SCAN": -12.4, "PBEsol": -11.1, "RPBE": -10.3, "optB86b-vdW": -12.0}, "800 °C": {"r²SCAN": -2.8, "PBEsol": -2.0, "RPBE": -1.5, "optB86b-vdW": -2.6}}}, "the lowest form, in r²SCAN": {"form": "The guest is on a site of C, 0.02 Å from its centre. Empty site: C (5.7 Å from the guest).", "guest's nearest atoms' distances, Å": {"Zr": [2.59, 2.6, 2.6, 2.6, 2.6, 2.61], "C": [3.32, 3.32, 3.32, 3.32, 3.33, 3.34, 3.34, 3.34, 3.35, 3.35, 3.35, 3.35]}, "guest's moment, μB": 0.0, "relaxation volume, Å³": 17.3, "atoms around the guest (x y z from it, Å)": "Zr 0.00 0.01 2.59; Zr 2.60 -0.02 -0.04; Zr -0.02 2.60 -0.04; Zr -0.01 -2.60 -0.03; Zr -2.60 -0.01 -0.03; Zr -0.01 -0.01 -2.61; C 0.00 -2.36 2.34; C 2.35 2.35 0.01; C -2.37 0.00 2.34; C 2.35 0.01 2.35; C 0.01 2.35 2.35; C 2.35 -2.36 -0.02; C -2.36 2.36 -0.02; C -2.36 -2.36 -0.02; C 2.35 -0.01 -2.38; C -0.01 2.36 -2.38; C -0.01 -2.36 -2.38; C -2.36 0.00 -2.38"}, "the highest saddle, in r²SCAN": {"on a hop in which": "an atom of C moves 2.11 Å", "that atom's nearest atoms' distances, Å": {"C": [2.1], "Zr": [2.14, 2.18, 2.24], "Ag": [2.3]}, "guest's nearest atoms' distances, Å": {"C": [2.3], "Zr": [2.57, 2.58, 2.6, 2.6, 2.62, 2.62]}, "guest's Bader charge, e": -0.77, "guest's Bader volume, Å³": 18.3, "guest's moment, μB": 0.0, "relaxation volume, Å³": 22.5, "atoms around the guest (x y z from it, Å)": "C 1.58 0.81 1.46; Zr -0.16 -0.06 2.56; Zr -0.07 2.58 -0.12; Zr -0.07 -2.60 -0.06; Zr 2.59 -0.10 -0.24; Zr -0.07 -0.02 -2.62; Zr -2.62 0.00 -0.05; C 2.23 2.24 0.07; C -0.05 -2.32 2.32; C 2.30 -2.36 -0.04; C -2.40 0.01 2.32; C -0.06 2.36 -2.36; C -2.41 2.35 -0.02; C 2.30 -0.02 -2.45; C -0.07 -2.38 -2.42; C -2.42 -2.37 -0.05; C -2.44 -0.01 -2.42"}, "path": {"about": "Energies here are r²SCAN's with the quicker settings, over form A, which is the lowest with the final ones. These hops can be repeated without end, and each round advances the guest by 1.67 Å along [1 0 1] on average.", "forms": {"A": {"energy, eV": 0.0, "form": "The guest is on a site of C, 0.02 Å from its centre. Empty site: C (5.7 Å from the guest)."}, "B": {"energy, eV": 0.14, "form": "The guest is on a site of C, 0.09 Å from its centre. Empty site: C (3.2 Å from the guest)."}, "C": {"energy, eV": 2.72, "form": "The guest is on a site of C, 0.02 Å from its centre. Empty or shared sites: C (3.3 Å from the guest), C (3.3 Å from the guest). An atom of C (2.2 Å from the guest) lies off the sites, 1.48 Å from an atom of C."}}, "hops": [{"from": "B", "to": "C", "in which": "an atom of C moves 2.11 Å", "top, eV": 3.42}, {"from": "C", "to": "B", "in which": "an atom of C moves 2.11 Å", "top, eV": 3.42}, {"from": "B", "to": "B", "in which": "the guest moves 3.15 Å", "top, eV": 2.03}]}, "run_times": ["r²SCAN relaxation of the perfect supercell, in our DFT code (128 atoms): 56 s on 16 vCPUs (AMD EPYC).", "r²SCAN single points at the full cutoff, on the fine mesh with a search for lower electronic states, and on the coarse mesh, in our DFT code, 6 runs (127 to 128 atoms): 455 to 2,284 s each on 16 vCPUs (AMD EPYC, Intel Xeon).", "single points in PBEsol, RPBE, optB86b-vdW, in our DFT code, 4 runs (127 to 128 atoms): 121 to 493 s each on 8 vCPUs (AMD EPYC, AMD EPYC 9755, Intel Xeon).", "relaxations of a reference crystal or molecule in each functional, in our DFT code, 8 runs (1 to 8 atoms): 5 to 16 s each on 8 vCPUs (AMD EPYC, Intel Xeon).", "a search for forms and paths with the learned potential PET-OMat-S 1.0, which only proposes structures (127 atoms): 1,181 s on 8 vCPUs (AMD EPYC).", "a stretch of the search for the lowest path, which is many r²SCAN relaxations and elastic bands, in our DFT code (127 atoms): 1,833 s on 16 vCPUs (AMD EPYC).", "a search for forms and paths with the learned potential PET-MAD-S 1.6, which only proposes structures (127 atoms): 1,007 s on 8 vCPUs (AMD EPYC).", "a stretch of the search for the lowest path, which is many r²SCAN relaxations and elastic bands, in our DFT code (127 atoms): 58 s on one H100.", "single points in HSE06, in our DFT code (127 atoms): 46 s on one H100.", "a search for single sites' forms with the learned potential PET-OMat-S 1.0, which only proposes structures, 2 runs (127 to 128 atoms): 53 to 507 s each on 4 vCPUs (AMD EPYC, Intel Xeon).", "r²SCAN relaxations of one site, in our DFT code, 2 runs (127 to 128 atoms): 49 to 79 s each on 8 vCPUs (AMD EPYC)."]}